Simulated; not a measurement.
{"formula": "Tl2HgNpBr6", "space_group": "R3", "property": "electric field gradients and quadrupole couplings", "method": {"name": "r²SCAN+U (U = 1 eV on Np)", "program": "dft", "known_error": "These runs use the DFT code's usual PAW data, as the ground state did."}, "notes": ["The gradients are for atoms at rest. Vzz is the tensor's principal value of largest size. A coupling is the size of eQVzz/h, for the isotope's tabulated quadrupole moment Q (Stone, IAEA, INDC(NDS)-0833, 2021). A site's number counts its element's sites in the structure's order.", "Spin–orbit coupling is left out, which can move the gradients at and beside Tl, Hg and Np. In our tests it moved some heavy elements' by next to nothing, and Bi's in Bi₂Se₃ by over half.", "We haven't compared a gradient at Tl1, Tl2 and Hg with measurement, so the known error doesn't cover it.", "The gradients are those of the magnetic state, whose order, uneven filling of the orbitals or slight distortion can give a site a gradient or an asymmetry that the structure's symmetry forbids. Where it makes a site's atoms differ, the largest is given. An NQR line leaves out the hyperfine field of that order, which would split it.", "The remaining notes are on the crystal's structure and ground state.", "The ground state's moments on neptunium are the spins alone, without the orbital moments that spin–orbit coupling brings. The real moments on neptunium, and their order, may be quite different, or they may vanish.", "r²SCAN+U can choose the wrong magnetic order, or give one to a crystal that really has none."], "caution": "The crystal's structure or ground state is in some doubt; see the notes after the results.", "structure": {"cell": {"a": 7.972, "c": 23.246}, "sites": [["Tl", "3a", 0, 0, 0], ["Tl", "3a", 0, 0, 0.4694], ["Hg", "3a", 0, 0, 0.1515], ["Np", "3a", 0, 0, 0.6482], ["Br", "9b", 0.0542, 0.7498, 0.5775], ["Br", "9b", 0.0738, 0.3606, 0.3829]], "relaxed_in": "r²SCAN+U (U = 1 eV on Np)", "starting_structure": "a calculated one from the Alexandria database"}, "values": {"sites": {"Tl1": {"Vzz_1e21_V_per_m2": -1.13, "asymmetry": 0.0}, "Tl2": {"Vzz_1e21_V_per_m2": -6.53, "asymmetry": 0.0}, "Hg": {"Vzz_1e21_V_per_m2": -0.021, "asymmetry": 0.0, "Vzz_axis": "along c (towards a neighbouring Tl)", "isotope": "201Hg", "quadrupole_coupling_size_MHz": 0.2, "highest_NQR_line_MHz": 0.1}, "Np": {"Vzz_1e21_V_per_m2": null}, "Br1": {"Vzz_1e21_V_per_m2": -10.7, "asymmetry": 0.54, "isotope": "79Br", "quadrupole_coupling_size_MHz": 79.9, "highest_NQR_line_MHz": 41.9}, "Br2": {"Vzz_1e21_V_per_m2": 12.0, "asymmetry": 0.78, "isotope": "79Br", "quadrupole_coupling_size_MHz": 89.9, "highest_NQR_line_MHz": 49.3}}}, "ground_state": {"method": "r²SCAN+U", "program": "dft", "energy_above_hull_meV_per_atom": 125, "magnetic_order": "ferromagnetic", "kind_of_order_is_decided_in_this_method": false}, "notes_on_the_results": {"notes": ["In 10²¹ V/m², Vzz comes out as −0.27 (asymmetry 0.00) at Np. That isn't given as a value, since the f shell may be partly filled, and this calculation can't be relied on for which of its orbitals are filled.", "The remaining notes are on the crystal's structure and ground state.", "The crystal's relaxation moved far from the starting structure.", "The magnetic order is undecided, since the lowest states are too close to rank with confidence. The spins lie 8.0 Å or more apart and hardly couple, so they would be paramagnetic at all but the lowest temperatures.", "The gap depends on the order: in r²SCAN+U and on the same k-points, another state, with opposed spins and no net moment, has a gap that is 0.05 eV wider.", "The electrons with a U may settle in several states, and this is the lowest that a search found in this cell."]}, "run_times": {"this_property": ["r²SCAN+U single point with electric field gradients (10 atoms, 128 k-points, spin-polarised): 3.6 min on 4 vCPUs (Intel Xeon)."]}}